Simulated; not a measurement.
{"formula": "LaIr2", "space_group": "Fd-3m", "property": "electron–phonon coupling and superconductivity", "method": {"name": "Harmonic phonons and their coupling to the electrons by linear response in r²SCAN, without spin–orbit coupling, and then the isotropic Eliashberg equations, with an assumed μ* of 0.13, the conventional value (arXiv:cond-mat/9604124), which we take at the phonons' root mean square energy", "program": "dft", "known_error": "In our tests on 39 superconductors it gave 0.3 to 5.5 times the measured transition temperature, and typically 1.3 times, on 20 its λ was typically 1.5 times the value inferred from experiment, and a few metals that hardly superconduct, or don't, got transitions of up to 12 K."}, "notes": ["The mesh of phonons stands for a supercell 13 Å wide. The electrons' smearing of 0.4 eV, with which the phonons were calculated, can hide a weak charge-density wave. For the sums over the Fermi surface, the phonons and their coupling were interpolated onto a much denser mesh.", "Spin–orbit coupling is left out, which may matter with Ir.", "A transition temperature of zero means that none was found down to 0.1 K."], "caution": "Some of these results are doubtful; see the notes after them.", "values": {"electron_phonon_coupling_lambda": 0.27, "lambda_by_the_element_that_moves": {"La": 0.07, "Ir": 0.19}, "three_lowest_branches_share_of_lambda_percent": 20, "most_strongly_coupled_share_of_the_zone_that_gives_half_of_lambda_percent": 40, "superconducting_temperature_K": 0.0, "superconducting_temperature_at_other_mu_star_K": {"0.10": 0, "0.16": 0}, "superconducting_temperature_anisotropic_K": 0.0, "sommerfeld_coefficient_with_phonon_enhancement_mJ_per_K2_per_mol_of_formula_units": 2.5, "states_of_both_spins_at_fermi_level_per_eV_per_atom": 0.28, "plasma_energy_eV": 2.5, "root_mean_square_fermi_speed_1e6_m_per_s": 0.4, "coupling_weighted_logarithmic_mean_phonon_energy_meV": 10, "coupling_weighted_root_mean_square_phonon_energy_meV": 12, "lambda_times_mean_square_phonon_energy_meV2": 36, "phonon_energy_below_which_half_of_lambda_lies_meV": 9.7, "highest_phonon_energy_meV": 23}, "measured": ["Measured: superconducting temperature 0.48 K."], "structure": {"origin_choice": 2, "cell": {"a": 7.702}, "sites": [["La", "8a", 0.125, 0.125, 0.125], ["Ir", "16d", 0.5, 0.5, 0.5]], "relaxed_in": "r²SCAN", "starting_structure": "a measured one from the Crystallography Open Database"}, "ground_state": {"method": "r²SCAN", "program": "dft", "energy_above_hull_meV_per_atom": 0, "magnetic_order": "none"}, "notes_on_the_results": {"notes": ["The density of states is averaged over much less than 0.1 eV, and a mean over that range differs from it.", "With an eighth of the points on the mesh for the Fermi surface, λ comes out 22% higher. That is usually mostly the coarser mesh's own error, and no error bar. The full mesh's density of states is within 3% of the converged one. The phonons' own mesh wasn't refined. At q = (0.5, 0.5, 0.5) in the reciprocal axes of the cell that is given, where a distortion would double the primitive cell, the phonons are merely interpolated, so an instability there could be missed.", "The remaining notes are on the crystal's structure and ground state.", "Spin–orbit coupling takes the ground state's density of states at the Fermi level from 0.31 to 0.56 per eV per atom. So large a change may come from a sharp peak, and is then unreliable."]}, "run_times": {"this_property": ["r²SCAN single point, 2 runs (6 atoms): 5 s (5×5×5 k-mesh) and 9 s (9×9×9 k-mesh) on 4 vCPUs (AMD EPYC).", "r²SCAN relaxation (6 atoms, 7×7×7 k-mesh, 2 steps): 8 s on 4 vCPUs (AMD EPYC).", "r²SCAN DFPT electron–phonon coupling with its ground state, Boltzmann resistivity and Eliashberg equations (6 atoms, 432 k-points, 16-point q-mesh, 8,192-point fine k- and q-mesh): 34 min on 16 vCPUs (AMD EPYC).", "Together these used 9.1 vCPU-hours."]}}